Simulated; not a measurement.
{"formula": "TlPbVO5", "space_group": "C2/c", "property": "electric field gradients and quadrupole couplings", "method": {"name": "r²SCAN", "program": "dft", "known_error": "In our tests on 74 crystals, 83 quadrupole couplings of various elements lay typically 10% from the measured ones, and within 25% four times in five, though small ones can be far off."}, "notes": ["The gradients are for atoms at rest. Vzz is the tensor's principal value of largest size. A coupling is the size of eQVzz/h, for the isotope's tabulated quadrupole moment Q (Stone, IAEA, INDC(NDS)-0833, 2021). A site's number counts its element's sites in the structure's order.", "Spin–orbit coupling is left out, which can move the gradients at and beside Tl and Pb. In our tests it moved some heavy elements' by next to nothing, and Bi's in Bi₂Se₃ by over half.", "We haven't compared a gradient at Tl and Pb with measurement, so the known error doesn't cover it.", "The remaining notes are on the crystal's structure and ground state.", "In our tests on thirteen oxides of pentavalent V, the gap in r²SCAN was from 13% narrower than the measured one to 30% wider, and more often wider."], "caution": "Some of these results are doubtful; see the notes after them.", "structure": {"cell": {"a": 7.191, "b": 9.999, "c": 7.254, "beta": 112.95}, "sites": [["Tl", "4a", 0, 0, 0], ["Pb", "4e", 0, 0.3241, 0.25], ["V", "4e", 0, 0.6797, 0.25], ["O", "4e", 0, 0.0956, 0.25], ["O", "8f", 0.1171, 0.2215, 0.6288], ["O", "8f", 0.1669, 0.4213, 0.9246]], "relaxed_in": "r²SCAN", "starting_structure": "a calculated one from the Alexandria database"}, "values": {"sites": {"Tl": {"Vzz_1e21_V_per_m2": -48.1, "asymmetry": 0.26}, "Pb": {"Vzz_1e21_V_per_m2": -28.9, "asymmetry": 0.96}, "V": {"Vzz_1e21_V_per_m2": 1.13, "asymmetry": 0.16, "Vzz_axis": "along a", "isotope": "51V", "quadrupole_coupling_size_MHz": 1.42, "highest_NQR_line_MHz": 0.302}, "O1": {"Vzz_1e21_V_per_m2": -13.6, "asymmetry": 0.53, "isotope": "17O", "quadrupole_coupling_size_MHz": 8.45, "highest_NQR_line_MHz": 2.42}, "O2": {"Vzz_1e21_V_per_m2": 2.12, "asymmetry": 0.53, "isotope": "17O", "quadrupole_coupling_size_MHz": 1.31, "highest_NQR_line_MHz": 0.375}, "O3": {"Vzz_1e21_V_per_m2": 3.09, "asymmetry": 0.27, "isotope": "17O", "quadrupole_coupling_size_MHz": 1.91, "highest_NQR_line_MHz": 0.565}}}, "ground_state": {"method": "r²SCAN", "program": "dft", "energy_above_hull_meV_per_atom": 0, "magnetic_order": "none"}, "notes_on_the_results": {"notes": ["By Löwdin's projections, V's d orbitals hold 3.27 electrons, and dxy + dx²−y² − (dxz + dyz)/2 − dz² is +0.03, with z along the axis of Vzz. These counts move charge from anions to cations, so they compare only between sites with like neighbours, and to about 0.03 electron. A positive imbalance makes Vzz more positive, but uneven p orbitals, which aren't counted, often outweigh it.", "Where the asymmetry is near 1, Vzz's sign and axis say little."]}, "run_times": {"this_property": ["r²SCAN single point with electric field gradients (16 atoms, 180 k-points): 10 s on 16 vCPUs (Intel Xeon).", "r²SCAN single point (16 atoms, 180 k-points): 9 s on 16 vCPUs (Intel Xeon).", "Together these used 5.1 vCPU-minutes."]}}